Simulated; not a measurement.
{"formula": "Ag2GaAlTe4", "space_group": "I-4", "property": "phonon spectrum", "method": {"name": "harmonic phonons by finite displacements in r²SCAN+rVV10", "program": "The DFT code for the forces and phonopy 4.13 for the interpolation, with our own scripts for the force constants and sums", "known_error": "In our tests of r²SCAN on insulators without moments, the highest optical frequency at Γ, without any longitudinal shift, was typically 1.3% from the measured one (91 crystals) and the entropy at 298 K 1.2% (62), with nine in ten within about 6 and 4%, but one soft polar mode was 30% too low."}, "notes": ["The force constants are from frozen waves at 4 distinct wavevectors, on a superlattice that is at least 12 Å across.", "The LO–TO splitting is from Born charges and ε∞ found by perturbation theory with r²SCAN.", "The optical frequencies at Γ are without the shift of the longitudinal modes.", "The sums over the modes are given whether or not the crystal survives to each temperature, and leave out anharmonicity and thermal expansion.", "An instability between the calculated wavevectors could be missed, as could a weak one to a uniform strain.", "The Debye temperature is that of a Debye spectrum with the same mean frequency, and can lie far from the usual one, which rests on the sound waves.", "The dispersion's lines are in the reciprocal axes of the conventional cell, and run from Γ up to the wave that doubles the primitive cell. A point with * is interpolated, which is least sure for the lowest branches, and can make a real mode imaginary. At ζ = 0 the longitudinal modes have their shift for that direction.", "Wavevectors q are in the reciprocal axes of the conventional cell.", "The values leave out spin–orbit coupling.", "The remaining notes are on the crystal's structure and ground state.", "r²SCAN+rVV10 puts Cu's and Ag's filled d levels too high, so such a compound's gap is typically 0.6 to 1.1 eV too narrow, and can close.", "With spin–orbit coupling a gap in r²SCAN+rVV10 is usually too narrow, so it needn't be nearer the real one than the gap without."], "values": {"has_imaginary_modes": false, "highest_frequency_cm-1": 318, "optical_frequencies_at_gamma_cm-1": [28, 28, 53, 58, 70, 70, 118, 118, 124, 130, 130, 136, 138, 138, 146, 201, 201, 201, 302, 306, 306], "highest_longitudinal_frequency_at_gamma_cm-1": 316, "frequencies_at_zone_boundary_cm-1": {"q = (0, 0, 1)": [27, 27, 41, 41, 42, 44, 56, 56, 87, 95, 120, 120, 131, 133, 136, 136, 140, 143, 204, 204, 210, 312, 314, 314], "q = (1/2, 1/2, 0)": [28, 29, 34, 34, 39, 42, 62, 64, 99, 102, 116, 118, 130, 131, 134, 135, 145, 148, 203, 203, 207, 306, 308, 318], "q = (1/2, 0, 1/2)": [30, 33, 38, 44, 51, 57, 64, 68, 89, 93, 110, 114, 123, 132, 139, 140, 142, 147, 198, 205, 208, 297, 311, 316]}, "dispersion_cm-1": {"(ζ, 0, 0)": {"ζ = 0": [0, 0, 0, 28, 28, 53, 58, 70, 71, 118, 120, 124, 130, 130, 136, 138, 139, 146, 201, 201, 208, 302, 306, 316], "ζ = 1/4*": [21, 24, 32, 34, 42, 54, 58, 69, 70, 109, 115, 124, 126, 134, 135, 140, 142, 145, 199, 203, 208, 299, 308, 316], "ζ = 1/2*": [31, 36, 36, 41, 55, 57, 59, 69, 83, 99, 109, 117, 121, 132, 139, 140, 142, 147, 198, 205, 208, 298, 311, 315], "ζ = 3/4*": [29, 34, 40, 42, 47, 49, 57, 63, 91, 98, 110, 117, 126, 132, 135, 139, 142, 147, 203, 205, 207, 306, 313, 315], "ζ = 1": [27, 27, 41, 41, 42, 44, 56, 56, 87, 95, 120, 120, 131, 133, 136, 136, 140, 143, 204, 204, 210, 312, 314, 314]}, "(ζ, ζ, 0)": {"ζ = 0": [0, 0, 0, 28, 28, 53, 58, 70, 71, 118, 120, 124, 130, 130, 136, 138, 139, 146, 201, 201, 208, 302, 306, 316], "ζ = 1/8*": [16, 17, 28, 32, 33, 53, 58, 69, 70, 112, 116, 126, 129, 132, 134, 140, 141, 145, 200, 202, 208, 301, 307, 316], "ζ = 1/4*": [26, 28, 33, 35, 51, 55, 61, 65, 70, 106, 113, 124, 127, 132, 136, 140, 143, 146, 200, 203, 207, 300, 310, 314], "ζ = 3/8*": [29, 32, 33, 35, 45, 48, 60, 66, 86, 106, 114, 119, 127, 131, 136, 140, 142, 147, 201, 204, 207, 303, 309, 316], "ζ = 1/2": [28, 29, 34, 34, 39, 42, 62, 64, 99, 102, 116, 118, 130, 131, 134, 135, 145, 148, 203, 203, 207, 306, 308, 318]}, "(0, 0, ζ)": {"ζ = 0": [0, 0, 0, 28, 28, 53, 58, 70, 70, 118, 118, 124, 130, 132, 138, 138, 138, 146, 201, 201, 209, 306, 306, 313], "ζ = 1/4*": [11, 11, 23, 29, 29, 53, 56, 69, 69, 118, 118, 124, 129, 131, 138, 138, 138, 146, 201, 201, 210, 307, 307, 313], "ζ = 1/2*": [20, 20, 32, 32, 40, 50, 58, 65, 65, 119, 119, 119, 127, 133, 137, 137, 137, 146, 202, 202, 210, 310, 310, 313], "ζ = 3/4*": [26, 26, 37, 37, 42, 46, 59, 59, 73, 107, 120, 120, 129, 134, 136, 136, 139, 145, 203, 203, 210, 313, 313, 313], "ζ = 1": [27, 27, 41, 41, 42, 44, 56, 56, 87, 95, 120, 120, 131, 133, 136, 136, 140, 143, 204, 204, 210, 312, 314, 314]}}, "density_of_states": {"bin_width_cm-1": 20, "percent_of_modes": [0, 15, 12, 8, 3, 11, 17, 9, 0, 2, 11, 0, 0, 0, 1, 11]}, "mean_frequency_cm-1": 131, "mean_frequency_by_element_cm-1": {"Ag": 80, "Ga": 161, "Al": 280, "Te": 111}, "debye_temperature_of_the_mean_frequency_K": 251, "widest_gap_cm-1": 87, "branch_groups": [{"branches": 18, "range_cm-1": [0, 150], "kinetic_energy_percent": {"Te": 59, "Ag": 33}}, {"branches": 3, "range_cm-1": [198, 210], "kinetic_energy_percent": {"Ga": 66, "Te": 33}}, {"branches": 3, "range_cm-1": [297, 318], "kinetic_energy_percent": {"Al": 88, "Te": 12}}], "zero_point_energy_meV_per_atom": 24.3, "vibrational_free_energy_meV_per_atom": {"50 K": 23, "100 K": 15, "200 K": -13, "298 K": -52, "600 K": -216, "1000 K": -494}, "vibrational_entropy_J_per_K_mol_atoms": {"50 K": 8.9, "100 K": 19.3, "200 K": 33.7, "298 K": 43.0, "600 K": 60.0, "1000 K": 72.7}, "isochoric_heat_capacity_J_per_K_mol_atoms": {"50 K": 11.6, "100 K": 18.3, "200 K": 22.7, "298 K": 23.8, "600 K": 24.7, "1000 K": 24.8}, "isochoric_specific_heat_at_298_K_J_per_g_K": 0.232, "mean_on_site_force_constant_N_per_m": {"Ag": 53, "Ga": 125, "Al": 135, "Te": 121}, "rms_displacement_along_one_axis_at_298_K_Å": {"Ag": 0.171, "Ga": 0.122, "Al": 0.12, "Te": 0.125}, "rms_displacement_along_one_axis_at_0_K_Å": {"Ag": 0.053, "Ga": 0.047, "Al": 0.055, "Te": 0.042}, "rms_displacement_by_axis_at_298_K_Å": {"Ag": {"c": 0.173, "perpendicular to c": 0.171}, "Ga": {"c": 0.12, "perpendicular to c": 0.123}, "Al": {"c": 0.118, "perpendicular to c": 0.121}, "Te": {"c": 0.131, "perpendicular to c": 0.122}}}, "structure": {"cell": {"a": 6.339, "c": 12.021}, "sites": [["Ag", "2a", 0, 0, 0], ["Ag", "2c", 0, 0.5, 0.25], ["Ga", "2b", 0, 0, 0.5], ["Al", "2d", 0, 0.5, 0.75], ["Te", "8g", 0.2305, 0.25, 0.6254]], "relaxed_in": "r²SCAN+rVV10", "starting_structure": "a calculated one from the Open Quantum Materials Database"}, "ground_state": {"method": "r²SCAN+rVV10", "program": "dft", "energy_above_hull_meV_per_atom": 1, "magnetic_order": "none"}, "notes_on_the_results": {"notes": ["The zone's boundary is listed only where a wave doubles the cell. The softest mode there has 57% of its kinetic energy on Ag and 43% on Te, and moves the atoms mostly perpendicular to c. Ag moves furthest."]}, "run_times": {"this_property": ["r²SCAN+rVV10 single point (8 atoms, 128 k-points): 23 s on 4 vCPUs (AMD EPYC).", "r²SCAN+rVV10 single point, 58 runs: from 8 s (8 atoms, 128 k-points) to 35 s (16 atoms, 64 k-points) on 16 vCPUs, summing to 17 min.", "r²SCAN DFPT permittivity and Born charges with their ground state (8 atoms, 5×5×5 k-mesh, 7×7×7 k-mesh for the density and further k-points of its own for the field's response): 50 s on 16 vCPUs (AMD EPYC).", "phonopy, phonon spectrum and thermal properties from given force constants (8 atoms): 2 s on 4 vCPUs (AMD EPYC).", "phonopy, phonon density of states from given force constants (8 atoms): 2 s on 4 vCPUs (AMD EPYC).", "phonopy, phonon dispersion from given force constants (8 atoms): 1 s on 4 vCPUs (AMD EPYC).", "Together these used 4.8 vCPU-hours."]}}